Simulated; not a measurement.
{"formula": "Ti3AuN", "space_group": "Cmcm", "property": "Mössbauer parameters", "of": {"nucleus": "197Au"}, "method": {"name": "r²SCAN", "program": "dft", "known_error": "Those of linear gold(I) were 11 to 38% too small, and those of square-planar gold(III) up to 1.9 mm/s off, most of all where the measured one is near zero."}, "notes": ["Spin–orbit coupling is left out, which can move the gradients at and beside Au. In our tests it moved some heavy elements' by next to nothing, and Bi's in Bi₂Se₃ by over half.", "The line was fitted to shifts from −1.47 to +2.45 mm/s, so one outside that range may be further off."], "structure": {"cell": {"a": 3.084, "b": 10.938, "c": 8.362}, "sites": [["Ti", "4c", 0, 0.0377, 0.25], ["Ti", "8f", 0, 0.3785, 0.0444], ["Au", "4c", 0, 0.7476, 0.25], ["N", "4a", 0, 0, 0]], "relaxed_in": "r²SCAN", "starting_structure": "a calculated one from the Alexandria database"}, "values": {"sites": {"Au": {"isomer_shift_mm_per_s": null, "quadrupole_splitting_mm_per_s": 2.99, "Vzz_1e21_V_per_m2": 27.6, "asymmetry": 0.38, "Vzz_axis": "along a"}}}, "ground_state": {"method": "r²SCAN", "program": "dft", "energy_above_hull_meV_per_atom": 39, "magnetic_order": "none"}, "notes_on_the_results": {"notes": ["The parameters are for atoms at rest. Velocities are for the γ ray of 77.3 keV. The splitting has the sign of eQVzz, for the ground level's tabulated quadrupole moment Q of +547 mb (Stone, IAEA, INDC(NDS)-0833, 2021).", "At Au the isomer shift comes out as +6.29 mm/s.", "By Löwdin's projections in the DFT code, Au's d orbitals hold 9.50 electrons, and dxy + dx²−y² − (dxz + dyz)/2 − dz² is −0.07, with z along the axis of Vzz. These counts move charge from anions to cations, so they compare only between sites with like neighbours, and to about 0.03 electron. A positive imbalance makes Vzz more positive, but uneven p orbitals, which aren't counted, often outweigh it.", "The isomer shift is against a source in Pt, from the density at the nucleus by a straight line that is fitted to the measured shifts of 12 sites. It misses those by nearly a fifth of their range, so the shift isn't given as a value.", "The remaining notes are on the crystal's structure and ground state.", "The crystal lies 39 meV per atom above another structure of this formula, one from Alexandria in space group Pm-3m."]}, "run_times": {"this_property": ["r²SCAN single point with electric field gradients (10 atoms, 2,880 k-points): 3.8 min on 4 vCPUs (Intel Xeon).", "r²SCAN single point with electric field gradients on a coarser k-mesh as a check (10 atoms, 1,500 k-points): 88 s on 4 vCPUs (Intel Xeon).", "r²SCAN single point (10 atoms, 648 k-points): 44 s on 4 vCPUs (Intel Xeon).", "Together these used 24 vCPU-minutes."]}}